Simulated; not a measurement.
{"property": "XPS core-level shifts at a defect", "host": "monoclinic HfO₂", "formula": "HfO2", "space_group": "P2_1/c", "defect": "Nb on a site of Hf next to S on a site of O", "symbol": "Nb_Hf–S_O(+1)", "charge": 1, "series": ["Core-level shifts of Nb in monoclinic HfO₂", "Core-level shifts of S in monoclinic HfO₂", "Core-level shifts of the host's atoms around a guest on a site of Hf next to S on a site of O in monoclinic HfO₂"], "method": "Every value is calculated by DFT, and not measured, in the plane-wave PAW program VASP 6.6.1. The cell has 144 sites, on a lattice from r²SCAN in our DFT code, with one mean-value k-point, a cutoff of 410 eV and the PAW files Hf_sv_GW, Nb_sv, O and S_GW. The start is the lowest state of this charge in an earlier search of many sites, shapes and spins, in r²SCAN and HSE06. Its relaxation is in the meta-GGA r²SCAN, as a closed shell. That state's bonds, charges and core levels are used to choose at most three atoms, within 5.5 Å of the defect. On that structure, r²SCAN, the screened hybrid HSE06 and the GGA PBEsol give each one's binding energy as the difference of two total energies (ΔSCF), without and with a whole core hole. Its electron leaves the cell, the valence electrons relax, and the atoms and the other core electrons are held. The hole has no spin, and there is no spin–orbit coupling. Such an energy holds a constant of the PAW file, so only its shift is given, from a reference in the same supercell. Our own code aligns each cell with the perfect one by its far atoms' core levels, and takes out the potential of a charged defect's images, as Kumagai and Oba's point charges (Phys. Rev. B 89, 195205) in the crystal's calculated static permittivity. Bader charges are from critic2, with the smooth valence density summed in the whole density's basins, so they can differ from all-electron ones. The warm-ups start from neutral atoms' density, which in a charged cell draws a harmless warning from VASP's mixer (BRMIX).", "definitions": "A positive shift is to a higher binding energy. It's that between two peaks of one sample, with one Fermi level, in the limit of few defects. A defect that moves the Fermi level also moves all the peaks together, which isn't counted. A charged defect's own potential is counted, with no screening by free carriers or by a nearby defect of the other sign. The initial-state part is from the Kohn–Sham core level in the ground state, and the screening part is the rest, which is negative where the electrons screen the hole better than at the reference. The final state is the one that an SCF with a closed shell reached, and there are no satellites, widths or intensities. Few atoms lie beside a dilute defect, so a shift doesn't show that its peak could be seen. A small v is a vacancy.", "lab_check": "This method missed its lab check, whose mark was a mean miss of 25%. On 36 shifts of a host's atom with one or two known bonds changed, r²SCAN's mean miss was 0.63 eV, or 56% of the measured shifts' mean size (59% in HSE06 and 52% in PBEsol). Of the 34 that were measured at 0.3 eV or more, it gave 33 the right sign and 1 almost no shift, but it gave the smaller shift of Si–H in silicon the wrong sign. All are lines of O, C, Si, Ge or As, so no metal's line was checked, and none was measured at a lone defect in a bulk crystal. They are of the same bond at a surface, at an interface or in a film, where its strain, screening and charge differ. Our shift was too large in 13 of the 14 where our defect was charged (mostly O–H), and too small in 15 of the 22 where it was neutral. On 6 shifts between two forms of a guest, mostly in heavily doped or implanted samples, r²SCAN's mean miss was 2.55 eV (89%), with every sign right. Most of that miss is from two shifts in SiO₂ between forms of opposite charge, which it made about 2.5 times too large.", "known_error": "In our tests in r²SCAN, a cell about twice as large moved 35 shifts at 16 charged defects by a mean 0.02 eV (1.5% of their mean size) and at most 0.08, and 12 shifts at 6 neutral ones by a mean 0.04 eV (6%) and at most 0.15, at a deep defect in silicon. A cutoff of 600 eV with harder PAW files for the light elements moved 20 shifts by a mean 0.01 eV (0.7%). Like atoms' core levels in the perfect cells differ by up to 0.04 eV, and mostly by under 0.01, so a shift of under 0.1 eV means little. Searching 61 defects again, with three times the random moves, found a lower state at 7 of their 183 stable charges (4%).", "notes": ["A list of an atom's neighbours stops at twelve or fourteen, and may skip mere contacts, so more atoms can lie within its range of lengths.", "In our tests on a few gas molecules, the frozen core of this PAW file for S made S 2p shifts about 6% larger than all-electron ΔSCF's in PySCF.", "In our tests on a few gas molecules, this PAW file for Hf, with its frozen core, made Hf 4f shifts from the HfO₂ molecule's line about 0.3 eV (19%) larger than all-electron ΔSCF's in PySCF."], "lines": [{"line": "Nb 3d", "atom": "Nb1", "which": "the defect's own Nb", "neighbours_in_r²SCAN": "6 O at 1.93 to 2.25 Å and 1 S at 2.32 Å", "Bader_charge_in_r²SCAN_e": 2.67, "against": "the line of Nb_Hf(+1) in the same crystal", "shift_eV": {"r²SCAN": -0.53, "HSE06": -0.59, "PBEsol": -0.5}, "agreement_between_methods": "The three methods agree on the sign. They span 0.09 eV, or 17% of their mean size.", "parts_in_r²SCAN_eV": {"initial_state": -0.33, "screening": -0.2}, "alignment_and_images_included_in_r²SCAN_eV": 0.07, "reference_sites_in_r²SCAN": [{"neighbours": "7 O at 1.93 to 2.24 Å", "Bader_charge_e": 2.83}]}, {"line": "S 2p", "atom": "S2", "which": "the defect's own S", "neighbours_in_r²SCAN": "1 Nb at 2.32 Å, 4 Hf at 2.41 to 3.19 Å and 9 O at 2.64 to 2.99 Å", "Bader_charge_in_r²SCAN_e": -1.0, "against": "the line of S_O(0) in the same crystal", "shift_eV": {"r²SCAN": 0.49, "HSE06": 0.52, "PBEsol": 0.46}, "agreement_between_methods": "The three methods agree on the sign. They span 0.06 eV, or 12% of their mean size.", "parts_in_r²SCAN_eV": {"initial_state": 0.64, "screening": -0.15}, "alignment_and_images_included_in_r²SCAN_eV": 0.18, "reference_sites_in_r²SCAN": [{"neighbours": "5 Hf at 2.37 to 3.18 Å and 8 O at 2.68 to 3.00 Å", "Bader_charge_e": -1.11}]}, {"line": "Hf 4f", "atom": "Hf10", "which": "the Hf whose bonds the defect changes most, or one of several such, which is on or near a site of its own, 2.6 Å from the nearest part of the defect", "neighbours_in_r²SCAN": "6 O at 2.03 to 2.25 Å and 1 S at 2.57 Å", "Bader_charge_in_r²SCAN_e": 2.59, "against": "the line of Hf in the perfect crystal", "shift_eV": {"r²SCAN": 0.14, "HSE06": 0.15, "PBEsol": 0.13}, "agreement_between_methods": "The three methods agree on the sign. They span 0.02 eV, or 14% of their mean size.", "parts_in_r²SCAN_eV": {"initial_state": 0.29, "screening": -0.15}, "alignment_and_images_included_in_r²SCAN_eV": 0.25, "reference_sites_in_r²SCAN": [{"neighbours": "7 O at 2.04 to 2.25 Å", "Bader_charge_e": 2.65}]}], "structure_in_r²SCAN": {"shape": "One Nb lies on a 7-fold site of Hf, with 6 O at 1.93 to 2.25 Å and 1 S at 2.32 Å. One S lies 0.71 Å from a 3-fold site of O, with 1 Nb at 2.32 Å, 2 Hf at 2.41 to 2.57 Å and 9 O at 2.64 to 2.99 Å. Those two atoms are 2.32 Å apart. The site of O that holds S is of kind 2 of 2, which has 3 Hf at 2.04 to 2.14 Å in the perfect crystal.", "largest_force_eV_per_Å": 0.04, "triplet_above_the_closed_shell_at_this_structure_and_k_point_eV": 2.88, "nearest_and_most_shifted_atoms": {"columns": "atom, x, y and z (Å from the defect's middle), Bader charge (e), and initial-state shift (eV; Hf 4f, Nb 3d, O 1s and S 2p) from its own site in the perfect crystal, or for one of the defect's own atoms from its reference", "rows": ["Nb1 -0.529 -1.025 0.106 +2.67 -0.33", "S2 0.529 1.025 -0.106 -1.00 +0.64", "O3 1.210 -1.853 0.279 -1.22 +0.95", "O4 -1.036 -2.325 -1.306 -1.29 +0.76", "O5 -1.478 -2.405 1.262 -1.29 +0.72", "O6 -2.001 0.198 1.010 -1.31 +0.35", "O7 0.182 -0.439 2.130 -1.26 +0.19", "O8 -1.476 0.132 -1.575 -1.32 +0.43", "Hf9 2.766 1.875 -0.373 +2.56 +0.13", "Hf10 0.057 1.394 -2.602 +2.59 +0.29", "O11 1.521 3.471 0.234 -1.28 +0.06", "O12 -1.053 2.949 -1.417 -1.35 +0.12", "O13 1.830 2.394 -2.270 -1.29 +0.22", "O14 -1.471 2.795 1.228 -1.35 +0.12", "O15 3.199 0.320 1.030 -1.35 +0.21", "Hf16 -0.781 1.307 2.614 +2.65 +0.25", "Hf17 2.052 -1.242 2.244 +2.66 +0.34", "Hf18 2.521 -3.420 -0.413 +2.66 +0.36", "O19 3.746 2.841 1.241 -1.34 +0.33"]}, "references": {"Nb_Hf(+1)": "One Nb lies on a 7-fold site of Hf, with 7 O at 1.93 to 2.24 Å.", "S_O(0)": "One S lies 0.70 Å from a 3-fold site of O, with 4 Hf at 2.37 to 3.05 Å and 8 O at 2.68 to 3.00 Å. The site of O that holds S is of kind 2 of 2, which has 3 Hf at 2.04 to 2.14 Å in the perfect crystal."}, "primitive_cell_Å": ["5.1136 0.0000 -0.0068", "0.0000 5.1816 0.0000", "-0.8647 0.0000 5.2237"], "supercell_matrix": [[-1, 2, -1], [1, 2, 1], [2, -1, -1]], "nearest_image_Å": 12.4}, "run_times": ["r²SCAN relaxation in VASP, with core levels and a triplet's single point, 3 runs (144 atoms): 564 to 1,295 s each on 16 vCPUs (AMD EPYC).", "r²SCAN relaxation of the perfect cell in VASP, with core levels and Bader charges (144 atoms): 341 s on 16 vCPUs (AMD EPYC).", "r²SCAN single point in VASP, and its Bader charges in critic2, 4 runs (144 atoms): 223 to 425 s each on 16 vCPUs (AMD EPYC, Intel Xeon).", "r²SCAN single points without a core hole and with each, in VASP, from a semilocal warm-up, 5 runs (144 atoms): 305 to 1,805 s each on 16 vCPUs (AMD EPYC, Intel Xeon).", "HSE06 single point without a core hole, in VASP, from a semilocal warm-up, 4 runs (144 atoms): 1,096 to 1,598 s each on 16 vCPUs (AMD EPYC, Intel Xeon).", "HSE06 single point with a core hole, in VASP, from a semilocal warm-up, 8 runs (144 atoms): 1,254 to 2,176 s each on 16 vCPUs (AMD EPYC, Intel Xeon).", "PBEsol single points without a core hole and with each, in VASP, from a semilocal warm-up, 5 runs (144 atoms): 185 to 639 s each on 16 vCPUs (AMD EPYC, Intel Xeon).", "PBEsol single point without a core hole, in VASP, from a semilocal warm-up (144 atoms): 222 s on 16 vCPUs (AMD EPYC)."]}